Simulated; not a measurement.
{"formula": "Cs3Ce3SnSe8", "space_group": "R-3m", "property": "electric field gradients and quadrupole couplings", "method": {"name": "r²SCAN+rVV10", "program": "dft", "known_error": "In our tests on 74 crystals, none a known magnet or with a U, 83 quadrupole couplings lay typically 10% from the measured ones, but small ones can be far off, and in four salts with nearly degenerate d orbitals Fe's Mössbauer splittings were mostly 1.6 to 3 times too large."}, "notes": ["The gradients are for atoms at rest. Vzz is the tensor's principal value of largest size. A coupling is the size of eQVzz/h, for the isotope's tabulated quadrupole moment Q (Stone, IAEA, INDC(NDS)-0833, 2021). A site's number counts its element's sites in the structure's order.", "Spin–orbit coupling is left out, which can move the gradients at and beside Ce and Sn. In our tests it moved some heavy elements' by next to nothing, and Bi's in Bi₂Se₃ by over half.", "The gradients are those of the magnetic state, whose order, uneven filling of the orbitals or slight distortion can give a site a gradient or an asymmetry that the structure's symmetry forbids. Where it makes a site's atoms differ, the largest is given. An NQR line leaves out the hyperfine field of that order, which would split it.", "The remaining notes are on the crystal's structure and ground state.", "r²SCAN leaves the 4f electron of trivalent Ce at the Fermi level, which can make an insulator a metal. A partly filled 4f shell has several states in r²SCAN, and a calculation can end in one that is up to 0.1 eV per atom above the lowest.", "r²SCAN+rVV10 can give a metal moments that are too large, or that the real one lacks, and can choose the wrong order."], "caution": "Some of these results are doubtful; see the notes after them.", "values": {"sites": {"Cs": {"Vzz_1e21_V_per_m2": -12.6, "asymmetry": 0.41, "Vzz_axis": "along c", "isotope": "133Cs", "quadrupole_coupling_size_MHz": 1.04, "highest_NQR_line_MHz": 0.22}, "Ce": {"Vzz_1e21_V_per_m2": null}, "Sn": {"Vzz_1e21_V_per_m2": -1.12, "asymmetry": 0.0}, "Se1": {"Vzz_1e21_V_per_m2": 1.26, "asymmetry": 0.0}, "Se2": {"Vzz_1e21_V_per_m2": 18.7, "asymmetry": 0.06}}}, "structure": {"cell": {"a": 8.544, "c": 25.35}, "sites": [["Cs", "9d", 0.5, 0, 0.5], ["Ce", "9e", 0.5, 0, 0], ["Sn", "3a", 0, 0, 0], ["Se", "6c", 0, 0, 0.27], ["Se", "18h", 0.1725, 0.8275, 0.6056]], "relaxed_in": "r²SCAN+rVV10", "starting_structure": "a calculated one from the Alexandria database"}, "ground_state": {"method": "r²SCAN+rVV10", "program": "dft", "energy_above_hull_meV_per_atom": 51, "magnetic_order": "ferromagnetic", "kind_of_order_is_decided_in_this_method": false}, "notes_on_the_results": {"notes": ["In 10²¹ V/m², Vzz comes out as +4.76 (asymmetry 0.55) at Ce. That isn't given as a value, since the f shell may be partly filled, and this calculation can't be relied on for which of its orbitals are filled.", "At Sn, Se1 and Se2, a coarser mesh of k-points may change the gradient by up to a quarter, or by 0.04 × 10²¹ V/m² where it is small.", "The remaining notes are on the crystal's structure and ground state.", "The magnetic order is undecided, since the lowest states are too close to rank with confidence.", "The ground state's Fermi level lies about 0.4 eV below a gap of about 0.4 eV, with 2 holes between them for every 15 atoms."]}, "run_times": {"this_property": ["r²SCAN+rVV10 single point with electric field gradients, 2 runs (15 atoms, spin-polarised): 3.5 min (432 k-points) and 3.6 min (196 k-points) on 16 vCPUs (Intel Xeon)."]}}